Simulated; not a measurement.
{"formula": "LuCmSe3", "space_group": "Cmcm", "property": "relaxed structure and formation energy", "method": {"name": "r²SCAN+rVV10", "program": "dft", "known_error": "On compounds of Pa to Cm in our tests, with or without rVV10, it missed over 50 measured formation enthalpies by 0.07 to 0.08 eV per atom and 147 volumes by 2.2% on average."}, "notes": ["DFT took every step of the relaxation. No distortion of lower symmetry was looked for, except any that an order of spins or orbitals brings, so the crystal may be unstable against one.", "The values with spin–orbit coupling rest on a further run, with no atom moved and the spins started along c. All the others leave it out. With Pa to Cm we haven't tested the coupling's effect on the formation energy against measurement, and it can differ much between functionals and between programs.", "The hull is built from a list of measured and predicted phases of these elements, in the same method. Most of those were relaxed by a learned potential and then loosely by DFT, which in a few left the potential's cell as it was.", "In our tests the cohesive energies of Th to Cm missed by up to 1 eV per atom.", "The density takes Cm's mass number as 247.", "A label such as Se1 counts that element's sites, in the structure's order.", "Nearly all the compounds of Cm from which the hull is built are copies of like elements' compounds, so a missing competing phase is likelier than usual.", "Curium has no stable isotope, so this crystal is radioactive.", "Its gap is called direct or indirect in the zone of the magnetic cell, which is twice as large as the crystal's primitive cell and folds its bands.", "r²SCAN+rVV10 can choose the wrong magnetic order, or give one to a crystal that really has none."], "caution": "Some of these results are doubtful; see the notes after them.", "values": {"formation_energy_eV_per_atom": -2.085, "energy_above_hull_meV_per_atom": 0, "cohesive_energy_eV_per_atom": 5.45, "band_gap_eV": 0.8, "gap_is_direct": true, "least_direct_gap_eV": 0.8, "density_g_per_cm3": 8.66, "volume_Å3_per_atom": 25.28, "magnetic_order": "antiferromagnetic", "kind_of_order_is_decided_in_this_method": false, "net_moment_μB_per_formula_unit": 0.0, "formation_energy_with_spin_orbit_eV_per_atom": -2.068, "band_gap_with_spin_orbit_eV": 0.72, "dimensions_of_bonding": 3, "is_polar": false, "nearest_neighbours_Å": {"Lu–Se": 2.72, "Cm–Se": 2.88}, "neighbours": {"Lu": "6 Se (2 at 2.72 and 4 at 2.79 Å) [LuSe₆ octahedron, angles 86 to 94°]", "Cm": "8 Se (2 at 2.88, 4 at 3.03 and 2 at 3.38 Å)", "Se1": "2 Lu at 2.72 Å and 2 Cm at 2.88 Å", "Se2": "2 Lu at 2.79 Å and 3 Cm (2 at 3.03 and 1 at 3.38 Å)"}, "shortest_distances_of_other_pairs_Å": {"Lu–Lu": 3.96, "Cm–Cm": 3.96}, "lowest_mixture_of_other_formulas": [{"formula": "Cm2Se3", "space_group": "Pnma", "share_of_atoms": 0.5, "formation_energy_eV_per_atom": -2.073, "structure_is_by_analogy": true}, {"formula": "Lu2Se3", "space_group": "Fddd", "share_of_atoms": 0.5, "formation_energy_eV_per_atom": -2.095, "structure_is_from": "the Materials Project"}], "energy_above_that_mixture_meV_per_atom": -1}, "structure": {"cell": {"a": 3.962, "b": 12.946, "c": 9.858}, "sites": [["Lu", "4a", 0, 0, 0], ["Cm", "4c", 0, 0.2508, 0.25], ["Se", "4c", 0, 0.9118, 0.25], ["Se", "8f", 0, 0.3558, 0.5639]], "relaxed_in": "r²SCAN+rVV10", "before_relaxation": {"source": "a guess, made by putting other elements into another crystal's structure, with its cell estimated from like compounds, by learned potentials and a fit to DFT's volumes", "space_group": "Cmcm", "cell": {"a": 3.956, "b": 12.993, "c": 9.877}, "sites": [["Lu", "4a", 0, 0, 0], ["Cm", "4c", 0, 0.2498, 0.25], ["Se", "4c", 0, 0.9094, 0.25], ["Se", "8f", 0, 0.3564, 0.5659]]}}, "notes_on_the_results": {"notes": ["Through its 6 Se, Lu shares edges with 2 Lu and 6 Cm, and corners with 2 Lu (Lu–Se–Lu 130°) and 4 Cm. Through its 8 Se, Cm shares faces with 2 Cm, edges with 6 Lu and 4 Cm, and corners with 4 Lu.", "The formation energy is relative to hcp Lu (ferromagnetic in r²SCAN+rVV10, unlike the real metal; the moments lower that metal by about 25 meV per Lu atom), antiferromagnetic distorted double hcp Cm and trigonal Se.", "Another structure of this formula, one built by analogy with a form of SmLuSe₃, in space group P2_1/m, lies 1 meV per atom above the crystal, which counts as a tie, and its volume is about 2% larger.", "The relaxed crystal is itself among the listed phases, one built by analogy with a form of NdLuSe₃.", "The magnetic order is undecided, since the lowest states are too close to rank with confidence.", "The gap depends on the order: in r²SCAN+rVV10 and on the same k-points, another state, with a net moment of 7.0 μB per formula unit, has a gap that is 0.09 eV narrower.", "Spin–orbit coupling changes the gap by at most a third, and on average narrows the direct gaps by under a third of the least one, so the bands are taken not to be inverted by it. Its band edges weren't searched for again with spin–orbit coupling, so its gap with that may be too wide.", "At its size, the gap in r²SCAN+rVV10 is typically 20 to 40% too narrow, by our tests, and can be under half the real one."]}, "run_times": {"relaxation_and_ground_state": ["r²SCAN+rVV10 single point, 3 runs (10 atoms, spin-polarised): from 2.3 min (48 k-points) to 2.6 min (96 k-points, light settings) on 4 vCPUs (Intel Xeon), summing to 7.4 min.", "r²SCAN+rVV10 single point, 8 runs (spin-polarised): from 19 s (20 atoms, 48 k-points, light settings) to 92 s (20 atoms, 80 k-points) on 16 vCPUs, summing to 6.8 min.", "r²SCAN+rVV10 relaxation (10 atoms, 96 k-points, spin-polarised, 7 steps): 93 s on 16 vCPUs (AMD EPYC).", "r²SCAN+rVV10 single point with band energies, 3 runs (20 atoms, spin-polarised): from 56 s (32 k-points, bands at 10 k-points) to 2.8 min (80 k-points, bands at 77 k-points) on 16 vCPUs (Intel Xeon), summing to 4.9 min.", "r²SCAN+rVV10+SOC single point with band energies (20 atoms, 32 k-points, bands at 10 k-points): 15 min on 16 vCPUs (Intel Xeon).", "Together these used 7.9 vCPU-hours."]}}